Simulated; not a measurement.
{"formula": "SrCaAgGa", "space_group": "Amm2", "property": "electric field gradients and quadrupole couplings", "method": {"name": "r²SCAN", "program": "dft", "known_error": "In our tests on 74 crystals, 83 quadrupole couplings of various elements lay typically 10% from the measured ones, and within 25% four times in five, though small ones can be far off."}, "notes": ["The gradients are for atoms at rest. Vzz is the tensor's principal value of largest size. A coupling is the size of eQVzz/h, for the isotope's tabulated quadrupole moment Q (Stone, IAEA, INDC(NDS)-0833, 2021)."], "caution": "Some of these results are doubtful; see the notes after them.", "structure": {"cell": {"a": 4.637, "b": 4.258, "c": 11.794}, "sites": [["Sr", "2a", 0, 0, 0], ["Ca", "2b", 0.5, 0, 0.2864], ["Ag", "2b", 0.5, 0, 0.5933], ["Ga", "2a", 0, 0, 0.7159]], "relaxed_in": "r²SCAN", "starting_structure": "a calculated one from the Alexandria database"}, "values": {"sites": {"Sr": {"Vzz_1e21_V_per_m2": 1.73, "asymmetry": 0.68, "isotope": "87Sr", "quadrupole_coupling_size_MHz": 12.7, "highest_NQR_line_MHz": 2.04}, "Ca": {"Vzz_1e21_V_per_m2": 1.61, "asymmetry": 0.39, "isotope": "43Ca", "quadrupole_coupling_size_MHz": 1.59, "highest_NQR_line_MHz": 0.335}, "Ag": {"Vzz_1e21_V_per_m2": 13.4, "asymmetry": 0.66}, "Ga": {"Vzz_1e21_V_per_m2": 5.49, "asymmetry": 0.35, "Vzz_axis": "along b", "isotope": "69Ga", "quadrupole_coupling_size_MHz": 22.7, "highest_NQR_line_MHz": 11.6}}}, "ground_state": {"method": "r²SCAN", "program": "dft", "energy_above_hull_meV_per_atom": 71, "magnetic_order": "none"}, "notes_on_the_results": {"notes": ["By Löwdin's projections, Ga's p orbital along the axis of Vzz holds 0.79 electrons, and the two across it 0.95 each on average. These counts move charge from anions to cations, so they compare only between sites with like neighbours, and to about 0.03 electron. In our tests an imbalance of under 0.2 electron followed the gradient poorly.", "At Sr, Ca and Ag, a coarser mesh of k-points may change the gradient by up to a quarter, or by 0.04 × 10²¹ V/m² where it is small."]}, "run_times": {"this_property": ["r²SCAN single point with electric field gradients, 2 runs (4 atoms): 22 s (3,600 k-points) and 27 s (8,712 k-points) on 16 vCPUs (AMD EPYC).", "r²SCAN single point (4 atoms, 1,920 k-points): 53 s on 4 vCPUs (AMD EPYC).", "Together these used 17 vCPU-minutes."]}}